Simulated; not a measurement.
{"formula": "PtSn", "space_group": "P6_3/mmc", "property": "surface energy and work function", "of": {"face": "(1 0 -1 1)", "terminations": ["Pt, with Sn at 1.25 Å beneath it as cut", "Sn, with Pt at 0.25 Å beneath it as cut"]}, "method": {"name": "r²SCAN on a slab", "program": "dft", "known_error": "In our r²SCAN tests, work functions were 0.2 eV too low on average and up to 0.7 (37 faces of 16 crystals), and five elements' mean surface energies within 21% of measurement; compounds' are untested."}, "notes": ["The surface stress is rough: in our test on one face of a metal, it went from 0.8 to 1.9 N/m with the mesh and the thickness.", "The cut breaks 18.5 Pt–Sn (2.75 Å) and 3.7 Pt–Pt (2.74 Å) bonds per nm², for the two new faces together.", "The slab's two sides differ, so its energy and stress are their means, and any pair of numbers is in the order of the terminations.", "The slab is bare and stoichiometric. A learned potential (PET-OMat) chose its cut and starting positions, from which r²SCAN relaxed it, with its middle held. A reconstruction may have been missed, and no other thickness was tried.", "The values leave out spin–orbit coupling."], "structure": {"cell": {"a": 4.138, "c": 5.475}, "sites": [["Pt", "2a", 0, 0, 0], ["Sn", "2c", "1/3", "2/3", 0.25]], "relaxed_in": "r²SCAN", "starting_structure": "a measured one from the Crystallography Open Database", "slab": {"atoms": 20, "thickness_A": 15.0, "surface_cell": {"a": 4.14, "b": 6.86, "gamma": 72.5}}}, "values": {"mean_surface_energy_J_per_m2": 1.28, "work_function_eV": [4.77, 4.45], "mean_tensile_surface_stress_averaged_over_directions_N_per_m": 0.3, "outer_atoms_move_out_from_slab_middle_A": [{"Pt": -0.32}, {"Sn": 0.0}]}, "ground_state": {"method": "r²SCAN", "program": "dft", "energy_above_hull_meV_per_atom": 0, "magnetic_order": "none"}, "notes_on_the_results": {"notes": ["Another cut of this face gives 1.24 J/m²."]}, "run_times": {"this_property": ["The learned potential PET-OMat, first guess at the structure, which DFT may not use (4 atoms): 8 s on 4 vCPUs (AMD EPYC).", "The learned potential PET-OMat, screening and relaxations of candidate slabs, 3 runs (at most 112 atoms): from 23 s (1 face) to 2.1 min (13 faces) on 16 vCPUs (AMD EPYC), summing to 3.1 min.", "r²SCAN relaxation in a fixed cell, 6 runs (cell with vacuum): from 40 s (16 atoms, 63 k-points, 5 steps) to 5.9 min (40 atoms, 30 k-points, 5 steps) on 16 vCPUs, summing to 18 min.", "r²SCAN single point, 7 runs: from 16 s (8 atoms, 1,344 k-points) to 2.1 min (40 atoms, 56 k-points, cell with vacuum) on 16 vCPUs, summing to 7.3 min.", "r²SCAN single point, 4 runs: from 8 s (4 atoms, 2,352 k-points) to 63 s (4 atoms, 2,464 k-points) on 4 vCPUs (AMD EPYC), summing to 2.4 min.", "Together these used 7.9 vCPU-hours.", "These runs were for 6 cuts of its faces together."]}}